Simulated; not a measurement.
{"formula": "SrMgFe(PO4)2", "space_group": "P-1", "property": "band gap", "method": {"name": "HSE06, without phonons or spin–orbit coupling", "program": "dft", "known_error": "In our tests on 44 magnetic insulators of 3d metals, HSE06 missed the measured gap, mostly an edge of absorption, by 0.7 eV on average, and was usually too wide."}, "notes": ["Whether the gap is direct is judged in the zone of the magnetic cell, which is twice as large as the crystal's primitive cell and folds its bands.", "Excitations within a partly filled d shell can absorb light far below this gap.", "The remaining notes are on the crystal's structure and ground state.", "r²SCAN+U can choose the wrong magnetic order, or give one to a crystal that really has none."], "values": {"band_gap_eV": 4.02, "gap_type": "direct", "least_direct_gap_eV": 4.02, "sizes_of_the_largest_moments_within_atomic_spheres_μB": {"Fe": 3.4}}, "structure": {"cell": {"a": 5.528, "b": 6.667, "c": 9.347, "alpha": 109.94, "beta": 101.43, "gamma": 98.19}, "sites": [["Sr", "2i", 0.2441, 0.2013, 0.4461], ["Mg", "2i", 0.4978, 0.4084, 0.1498], ["Fe", "2i", 0.1318, 0.8448, 0.0557], ["P", "2i", 0.1123, 0.5774, 0.2671], ["P", "2i", 0.3414, 0.026, 0.8009], ["O", "2i", 0.117, 0.9493, 0.8606], ["O", "2i", 0.1251, 0.416, 0.1039], ["O", "2i", 0.1483, 0.4778, 0.7036], ["O", "2i", 0.1662, 0.8096, 0.2696], ["O", "2i", 0.2486, -0.0025, 0.63], ["O", "2i", 0.3321, 0.5469, 0.3818], ["O", "2i", 0.4577, 0.1138, 0.1825], ["O", "2i", 0.4794, 0.2683, 0.913]], "relaxed_in": "r²SCAN+U (U = 2.5 eV on Fe)", "starting_structure": "a calculated one from the Materials Project"}, "ground_state": {"method": "r²SCAN+U", "program": "dft", "energy_above_hull_meV_per_atom": 8, "band_gap_eV": 3.33, "magnetic_order": "antiferromagnetic"}, "run_times": {"this_property": ["HSE06 single point with band energies (52 atoms, 12 k-points, bands at 6 k-points, spin-polarised): 92 s on 32 vCPUs (AMD EPYC)."]}}